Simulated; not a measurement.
{"formula": "RbPtIrO6", "space_group": "P312", "property": "band gap", "method": {"name": "HSE06, without phonons or spin–orbit coupling, but for the values that name the coupling", "program": "dft", "known_error": "We have no test on such crystals, and in our tests on nine compounds of Pd, Pt or Ir without moments, none an oxide, fluoride or chloride, HSE06 missed the measured gap by 0.3 eV on average, either way."}, "notes": ["In our tests on eight semiconductors of Ru or Ir, HSE06's gaps were 0.3 eV wider than measured on average, and r²SCAN's were the nearer in six.", "HSE06's band edges were sought on its k-mesh, at points where the ground state's bands lie at or near their edges, and where its own levels pointed to a narrower gap. So a place that symmetry doesn't fix is usually taken from those bands, and is only rough.", "The change that spin–orbit coupling makes to the gap is from HSE06 made self-consistent with it.", "Coordinates of k are in the reciprocal axes of the conventional cell."], "structure": {"cell": {"a": 5.273, "c": 6.154}, "sites": [["Rb", "1a", 0, 0, 0], ["Pt", "1d", "1/3", "2/3", 0.5], ["Ir", "1f", "2/3", "1/3", 0.5], ["O", "6l", 0.3994, 0.0073, 0.6748]], "relaxed_in": "r²SCAN", "starting_structure": "a calculated one from the Alexandria database"}, "values": {"band_gap_eV": 0.91, "gap_type": "indirect", "valence_top_at": "near k = (0.35, 0.3, 0.43)", "conduction_bottom_at": "near k = (0, 0, 0.26)", "least_direct_gap_eV": 1.16, "least_direct_gap_at": "near k = (0.66, −0.32, 0.5)", "band_gap_with_spin_orbit_eV": 0.24, "least_direct_gap_with_spin_orbit_eV": 0.52}, "ground_state": {"method": "r²SCAN", "program": "dft", "energy_above_hull_meV_per_atom": 43, "band_gap_eV": 0.19, "band_gap_with_spin_orbit_eV": 0.0, "magnetic_order": "none"}, "notes_on_the_results": {"notes": ["The remaining notes are on the crystal's structure and ground state.", "Spin–orbit coupling takes the ground state's density of states at the Fermi level from 0.00 to 0.07 per eV per atom."]}, "run_times": {"this_property": ["HSE06 single point with band energies (9 atoms, 5×5×5 k-mesh, bands at 8 k-points): 48 s on 16 vCPUs (Intel Xeon).", "HSE06 single point (9 atoms, 5×5×5 k-mesh): 21 s on 16 vCPUs (Intel Xeon).", "HSE06+SOC single point with band energies, 3 runs (9 atoms, 5×5×5 k-mesh): from 5.6 min (bands at 21 k-points) to 11 min (bands at 20 k-points) on 16 vCPUs (Intel Xeon), summing to 26 min.", "Together these used 7.3 vCPU-hours."]}}